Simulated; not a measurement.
{"material": "amorphous Si₀.₆Hf₀.₄O₂ on 3C-SiC", "family": "amorphous insulators on silicon, germanium and other cubic channels", "design": {"channel": "3C-SiC", "host": "Si", "guest": "Hf", "share": 0.4, "nitrogen": 0}, "what": "one cell of amorphous Si₀.₆Hf₀.₄O₂", "formula": "Hf14O70Si21", "method": "Quenched from the melt with the learned potential PET-MAD, which also gave the vibrations, and relaxed with its cell in r²SCAN (our DFT code). The gap with vibrations is from one snapshot, so its difference from the gap at rest is noisy. A gap is at Γ. It passes over one filled level for every 20 anions, and up to as many empty ones that are spread over fewer than ten atoms. The optical permittivity is from r²SCAN in VASP.", "check_against_measurements": {"summary": "This method failed its check, against internal photoemission from one group on 12 channels and photoemission from seven groups on silicon. Between channels, a change in the insulator's conduction edge over the channel's valence edge was 0.68 eV off (root mean square), where 0.5 was allowed and predicting no change gives 0.70. A change of insulator was 0.69 eV off for electrons, against 0.64, and 0.87 for holes, against 0.92. Without silica, both were about twice as far off as predicting no change. Against internal photoemission, the conduction edges of insulators other than silica lay 0.5 eV too low on silicon, on average, and 0.5 eV too high on germanium. Barriers for holes were 0.7 eV too high on average, and Al₂O₃'s and HfO₂'s on silicon 0.9 to 2.3 eV too high. Nine of the alloy channels weren't compared, SiGe among them. The channel's gap, which the barrier for electrons subtracts, is unchecked, as are the density, the permittivity and the bonds.", "properties": {}}, "caveats": ["By our own rule, a cell is partly crystallised if its cations' strongest Bragg peak is over half a perfect crystal's. Glassy ones have 0.15 to 0.4 of it, and some lie between.", "The hybrid's gaps of these glasses can miss those of real films by about 2 eV either way. Silica's is 9.9 eV against a measured 8.9 (Afanas'ev and Stesmans, 2000)."], "quench_ps": 14.1, "partly_crystallised": false, "density_g_cm3": 4.31, "optical_permittivity_zz": 2.585, "gap_ev": {"r2scan": 5.1, "hse06": 6.223, "dielectric_dependent_pbe0": 8.322, "dielectric_dependent_pbe0_with_vibrations": 7.976}, "cations": {"Hf": {"anions_around": 5.357, "median_bond_angstrom": 2.029}, "Si": {"anions_around": 4.0, "median_bond_angstrom": 1.621}}, "largest_force_left_ev_angstrom": 0.025, "structure_from_learned_potential": {"lattice_angstrom": [[11.705, 0.0, 0.0], [0.0, 11.705, 0.0], [0.0, 0.0, 11.705]], "sites_fractional": [["O", 0.1588, 0.5302, 0.2103], ["O", 0.3027, 0.3182, 0.793], ["O", 0.3122, 0.3478, 0.2433], ["O", 0.1838, 0.3515, 0.5959], ["O", 0.6471, 0.2516, 0.8499], ["O", 0.9095, 0.5916, 0.813], ["Hf", 0.2346, 0.2702, 0.4234], ["Si", 0.5199, 0.3391, 0.5017], ["Si", 0.8573, 0.5253, 0.3122], ["Hf", 0.3377, 0.7279, 0.7417], ["Hf", 0.0374, 0.6279, 0.7054], ["Hf", 0.3872, 0.5645, 0.5201], ["Si", 0.9692, 0.9406, 0.1742], ["O", 0.1736, 0.17, 0.3035], ["O", 0.4224, 0.2372, 0.9647], ["O", 0.7412, 0.4068, 0.9845], ["Si", 0.1918, 0.0732, 0.21], ["O", 0.3657, 0.1607, 0.4337], ["O", 0.52, 0.8942, 0.5968], ["Si", 0.5606, 0.9887, 0.6851], ["O", 0.2505, 0.9606, 0.2661], ["O", 0.325, 0.5135, 0.6751], ["Si", 0.9222, 0.8968, 0.6336], ["Hf", 0.4218, 0.2529, 0.1408], ["O", 0.3719, 0.5411, 0.1423], ["O", 0.6542, 0.0816, 0.6424], ["O", 0.6796, 0.5974, 0.8385], ["O", 0.6564, 0.8217, 0.3628], ["O", 0.9007, 0.4261, 0.3972], ["O", 0.9637, 0.6113, 0.2823], ["Si", 0.7569, 0.284, 0.9245], ["Si", 0.836, 0.0702, 0.0072], ["O", 0.933, 0.9097, 0.3029], ["Si", 0.7531, 0.9068, 0.8299], ["O", 0.4953, 0.1499, 0.2432], ["O", 0.9945, 0.8245, 0.1055], ["O", 0.0359, 0.1668, 0.7289], ["O", 0.573, 0.221, 0.4416], ["Hf", 0.7274, 0.1853, 0.5366], ["O", 0.7746, 0.0873, 0.4173], ["O", 0.2251, 0.0714, 0.6377], ["O", 0.7766, 0.193, 0.0273], ["O", 0.2437, 0.7764, 0.1372], ["Si", 0.5091, 0.5177, 0.1376], ["O", 0.7535, 0.5912, 0.3782], ["O", 0.3177, 0.8915, 0.7526], ["O", 0.8496, 0.9494, 0.7398], ["Hf", 0.092, 0.4572, 0.9534], ["O", 0.8009, 0.4739, 0.1962], ["O", 0.9832, 0.7777, 0.6615], ["Hf", 0.4936, 0.2996, 0.8049], ["O", 0.1235, 0.4635, 0.7788], ["O", 0.7497, 0.9924, 0.9363], ["Si", 0.5518, 0.5799, 0.8903], ["O", 0.3923, 0.382, 0.4747], ["O", 0.8598, 0.2797, 0.5761], ["O", 0.4473, 0.0703, 0.7259], ["O", 0.6228, 0.9135, 0.7844], ["O", 0.9526, 0.0898, 0.9317], ["O", 0.5671, 0.5593, 0.2553], ["Hf", 0.1082, 0.5715, 0.3825], ["O", 0.0156, 0.9916, 0.5937], ["O", 0.8577, 0.009, 0.1269], ["O", 0.3742, 0.7218, 0.5788], ["O", 0.5267, 0.381, 0.1287], ["O", 0.8213, 0.6115, 0.0165], ["Si", 0.2659, 0.4563, 0.1664], ["Si", 0.2598, 0.8197, 0.269], ["Si", 0.8017, 0.6459, 0.8828], ["Si", 0.8291, 0.4807, 0.062], ["O", 0.1479, 0.7437, 0.3201], ["O", 0.0872, 0.2686, 0.9167], ["Hf", 0.0959, 0.6962, 0.141], ["Si", 0.4834, 0.1209, 0.3779], ["O", 0.5084, 0.4533, 0.8529], ["Hf", 0.2513, 0.2136, 0.943], ["O", 0.1799, 0.6859, 0.7622], ["Hf", 0.5067, 0.8279, 0.4406], ["O", 0.8314, 0.8721, 0.5342], ["O", 0.4627, 0.6714, 0.8406], ["O", 0.258, 0.0784, 0.8539], ["Hf", 0.7877, 0.9222, 0.3853], ["O", 0.1094, 0.6144, 0.9943], ["O", 0.5391, 0.6396, 0.4593], ["Si", 0.9843, 0.1984, 0.852], ["O", 0.6065, 0.4352, 0.4493], ["O", 0.083, 0.194, 0.5091], ["O", 0.5421, 0.3177, 0.6358], ["O", 0.2675, 0.1411, 0.1057], ["O", 0.2715, 0.5745, 0.4122], ["O", 0.1178, 0.3958, 0.3901], ["Si", 0.2356, 0.4105, 0.7085], ["O", 0.9546, 0.4289, 0.04], ["O", 0.3763, 0.7956, 0.3366], ["O", 0.0732, 0.0309, 0.1545], ["Si", 0.6206, 0.5583, 0.3814], ["Si", 0.3117, 0.0258, 0.7382], ["Hf", 0.0001, 0.361, 0.5198], ["O", 0.0389, 0.5416, 0.5512], ["O", 0.5597, 0.586, 0.0294], ["O", 0.7936, 0.7823, 0.8714], ["O", 0.2297, 0.3923, 0.0426], ["O", 0.8723, 0.2799, 0.8436], ["O", 0.5227, 0.9957, 0.4], ["Si", 0.0905, 0.1045, 0.6166]]}, "structure_after_r2scan": {"lattice_angstrom": [[11.491, -0.249, 0.308], [-0.249, 11.854, 0.513], [0.308, 0.513, 11.941]], "sites_fractional": [["O", 0.1576, 0.5269, 0.2148], ["O", 0.2969, 0.3144, 0.8002], ["O", 0.3057, 0.3427, 0.2409], ["O", 0.1236, 0.3597, 0.657], ["O", 0.6442, 0.2689, 0.8458], ["O", 0.9273, 0.5893, 0.8206], ["Hf", 0.2274, 0.2593, 0.4008], ["Si", 0.515, 0.3393, 0.4934], ["Si", 0.863, 0.5345, 0.2998], ["Hf", 0.3674, 0.7574, 0.7155], ["Hf", 0.0535, 0.6327, 0.6968], ["Hf", 0.3794, 0.5573, 0.5057], ["Si", 0.9639, 0.9369, 0.1699], ["O", 0.146, 0.1613, 0.305], ["O", 0.4211, 0.2459, 0.9661], ["O", 0.739, 0.3784, 0.0073], ["Si", 0.1765, 0.0741, 0.214], ["O", 0.352, 0.1524, 0.4255], ["O", 0.4948, 0.8862, 0.62], ["Si", 0.5587, 0.9808, 0.6907], ["O", 0.2343, 0.9623, 0.2683], ["O", 0.3251, 0.489, 0.657], ["Si", 0.9342, 0.9006, 0.6418], ["Hf", 0.4216, 0.2548, 0.1373], ["O", 0.3738, 0.5476, 0.1466], ["O", 0.6549, 0.0684, 0.6241], ["O", 0.6919, 0.5804, 0.8263], ["O", 0.6604, 0.831, 0.3895], ["O", 0.9294, 0.4637, 0.3973], ["O", 0.9676, 0.6257, 0.2524], ["Si", 0.7485, 0.2739, 0.9294], ["Si", 0.8173, 0.0493, 0.0106], ["O", 0.9377, 0.8985, 0.3012], ["Si", 0.7548, 0.8915, 0.8352], ["O", 0.4977, 0.1566, 0.2451], ["O", 0.0015, 0.834, 0.0994], ["O", 0.0314, 0.1568, 0.7449], ["O", 0.5635, 0.2203, 0.4422], ["Hf", 0.7271, 0.1805, 0.513], ["O", 0.7788, 0.0942, 0.396], ["O", 0.2384, 0.0863, 0.6673], ["O", 0.7425, 0.1609, 0.0173], ["O", 0.2549, 0.7918, 0.1383], ["Si", 0.5111, 0.5257, 0.1234], ["O", 0.7553, 0.5988, 0.3551], ["O", 0.3063, 0.8925, 0.7776], ["O", 0.8591, 0.9438, 0.7478], ["Hf", 0.0983, 0.4707, 0.9673], ["O", 0.8078, 0.4593, 0.2057], ["O", 0.9833, 0.7769, 0.663], ["Hf", 0.491, 0.311, 0.7991], ["O", 0.1465, 0.4909, 0.8046], ["O", 0.747, 0.9591, 0.9455], ["Si", 0.5552, 0.5811, 0.8697], ["O", 0.387, 0.378, 0.4626], ["O", 0.8579, 0.2729, 0.5563], ["O", 0.4564, 0.0632, 0.7408], ["O", 0.6272, 0.9059, 0.7845], ["O", 0.9417, 0.0861, 0.944], ["O", 0.5831, 0.5643, 0.2265], ["Hf", 0.0963, 0.5728, 0.3766], ["O", 0.0406, 0.9935, 0.61], ["O", 0.8415, 0.992, 0.1337], ["O", 0.3942, 0.7153, 0.5581], ["O", 0.5204, 0.3905, 0.1209], ["O", 0.8127, 0.5873, 0.0138], ["Si", 0.2643, 0.458, 0.1675], ["Si", 0.2598, 0.8265, 0.267], ["Si", 0.8085, 0.6307, 0.8806], ["Si", 0.8269, 0.4596, 0.07], ["O", 0.1439, 0.7429, 0.316], ["O", 0.0869, 0.2679, 0.9206], ["Hf", 0.1013, 0.7075, 0.1367], ["Si", 0.4784, 0.1226, 0.3792], ["O", 0.4988, 0.4605, 0.8403], ["Hf", 0.2471, 0.2103, 0.9502], ["O", 0.2082, 0.6947, 0.7126], ["Hf", 0.4971, 0.8293, 0.4452], ["O", 0.8473, 0.8975, 0.5409], ["O", 0.4787, 0.6767, 0.8095], ["O", 0.2661, 0.0746, 0.88], ["Hf", 0.7984, 0.9293, 0.392], ["O", 0.1123, 0.6249, 0.0009], ["O", 0.5314, 0.6312, 0.4252], ["Si", 0.9832, 0.1981, 0.8627], ["O", 0.609, 0.4313, 0.4255], ["O", 0.1039, 0.202, 0.53], ["O", 0.5324, 0.3214, 0.6268], ["O", 0.2653, 0.1495, 0.1173], ["O", 0.2606, 0.5839, 0.4113], ["O", 0.1312, 0.3965, 0.413], ["Si", 0.2245, 0.4111, 0.7267], ["O", 0.9548, 0.4154, 0.0471], ["O", 0.3782, 0.8126, 0.3322], ["O", 0.0636, 0.0395, 0.1483], ["Si", 0.62, 0.5584, 0.3553], ["Si", 0.3154, 0.0263, 0.7649], ["Hf", 0.0082, 0.3669, 0.5375], ["O", 0.0408, 0.5507, 0.5545], ["O", 0.5533, 0.5922, 0.0046], ["O", 0.7895, 0.7647, 0.8722], ["O", 0.2321, 0.4021, 0.0489], ["O", 0.872, 0.2781, 0.8528], ["O", 0.5146, 0.9996, 0.4161], ["Si", 0.1038, 0.1096, 0.6397]]}, "run_times": ["r²SCAN and HSE06 on the channel's crystal in our DFT code (8 atoms): 9 s on 16 vCPUs (AMD EPYC).", "melt, quench and vibrations of the glass with PET-MAD, 6 runs (105 atoms): 2,410 to 2,754 s each on 4 vCPUs (AMD EPYC).", "r²SCAN relaxation of the glass in our DFT code, 6 runs (105 atoms): 123 to 707 s each on 16 vCPUs (AMD EPYC, Intel Xeon).", "levels of the glass in our DFT code, once with HSE06 and twice with dielectric-dependent PBE0, 6 runs (105 atoms): 325 to 522 s each on 16 vCPUs (AMD EPYC).", "melt and quench of the insulator on the channel with PET-MAD, 10 runs (240 atoms): 622 to 1,269 s each on 16 vCPUs (AMD EPYC, Intel Xeon).", "r²SCAN relaxation of the stack in our DFT code, 10 runs (240 atoms): 90 to 323 s each on 16 vCPUs (AMD EPYC, Intel Xeon)."]}